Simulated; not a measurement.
{"formula": "Cs8AmO6", "space_group": "R-3", "property": "Bader charges", "method": {"name": "r²SCAN+rVV10, with Bader's analysis of the density", "program": "our DFT code", "known_error": "In our tests on over 100 crystals, our DFT code's and VASP's mean charges of an element differed by 0.01 e in the median, and by about 0.3 e at most, in perchlorates, where our DFT code's match a calculation with all the electrons."}, "notes": ["Sites are numbered by element in the order of the structure's list, and are given only where an element's atoms differ by 0.05 e or more.", "A Bader charge is not an oxidation state: in a salt it's usually smaller, and in an alloy it also counts how the atoms share the space.", "Our own script averages the atoms' charges, and gives any maximum of the density on a bond between two like atoms of a non-metal or metalloid to those atoms.", "The values leave out spin–orbit coupling.", "The remaining notes are on the crystal's structure and ground state.", "Nearly all the compounds of Am from which the hull is built are copies of like elements' compounds, so a missing competing phase is likelier than usual.", "A partly filled 5f shell has several states in r²SCAN, and a calculation can end in one that is up to 0.1 eV per atom above the lowest, with another gap and another ranking of the magnetic orders. In our tests against measurement, r²SCAN bound trivalent americium too weakly, by about 0.8 eV for each Am atom, and tetravalent by 0.4. So it can make americium divalent where it really isn't.", "r²SCAN puts the filled 5f levels of americium too high and the empty ones too low, so the real gap may be much wider than r²SCAN's, as it was by 1.5 to 2 eV in our tests of three dioxides.", "The ground state's two gaps alone don't show whether spin–orbit coupling has inverted the bands.", "With spin–orbit coupling a gap in r²SCAN+rVV10 is usually too narrow, unless the bands are inverted, so it needn't be nearer the real one than the gap without.", "r²SCAN+rVV10 can choose the wrong magnetic order, or give one to a crystal that really has none."], "caution": "The crystal's structure or ground state is in some doubt; see the notes after the results.", "structure": {"cell": {"a": 7.134, "c": 27.715}, "sites": [["Cs", "6c", 0, 0, 0.3333], ["Cs", "18f", 0.0082, 0.3324, 0.2285], ["Am", "3a", 0, 0, 0], ["O", "18f", 0.0017, 0.2517, 0.0514]], "relaxed_in": "r²SCAN+rVV10", "starting_structure": "a guess, made by putting other elements into another crystal's structure, with its cell estimated from like compounds, by learned potentials and a fit to DFT's volumes"}, "values": {"mean_charges_e": {"Cs": 0.72, "Am": 2.26, "O": -1.34}, "charges_of_unlike_sites_e": {"Cs1": 0.79, "Cs2": 0.7}, "mean_basin_volumes_Å3": {"Cs": 36.3, "Am": 16.7, "O": 16.6}}, "ground_state": {"method": "r²SCAN+rVV10", "program": "our DFT code", "energy_above_hull_meV_per_atom": 37, "magnetic_order": "antiferromagnetic", "kind_of_order_is_decided_in_this_method": false}, "notes_on_the_results": {"notes": ["The remaining notes are on the crystal's structure and ground state.", "The ground state's moments on americium are the spins alone, without the orbital moments that spin–orbit coupling brings. The real moments on americium, and their order, may be quite different, or they may vanish.", "The magnetic order is undecided, since the lowest states are too close to rank with confidence. The spins lie 7.1 Å or more apart and hardly couple, so they would be paramagnetic at all but the lowest temperatures."]}, "run_times": {"this_property": ["Our DFT code, r²SCAN+rVV10 single point with Bader charges (30 atoms, 54 k-points, spin-polarised): 2.6 min on 16 vCPUs (Intel Xeon)."]}}